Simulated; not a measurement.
{"formula": "CuGeAsTe", "space_group": "R3m", "property": "electron–phonon coupling and superconductivity", "method": {"name": "Harmonic phonons and their coupling to the electrons by linear response in r²SCAN, without spin–orbit coupling, and then the isotropic Eliashberg equations, with an assumed μ* of 0.13, the conventional value (arXiv:cond-mat/9604124), which we take at the phonons' root mean square energy", "program": "dft", "known_error": "In our tests on 39 superconductors it gave 0.3 to 5.5 times the measured transition temperature, and typically 1.3 times, on 20 its λ was typically 1.5 times the value inferred from experiment, and a few metals that hardly superconduct, or don't, got transitions of up to 12 K."}, "notes": ["The mesh of phonons stands for a supercell 12 Å wide. The electrons' smearing of 0.4 eV, with which the phonons were calculated, can hide a weak charge-density wave. For the sums over the Fermi surface, the phonons and their coupling were interpolated onto a much denser mesh.", "A transition temperature of zero means that none was found down to 0.1 K."], "caution": "Some of these results are doubtful; see the notes after them.", "structure": {"cell": {"a": 4.093, "c": 20.027}, "sites": [["Cu", "3a", 0, 0, 0], ["Ge", "3a", 0, 0, 0.4977], ["As", "3a", 0, 0, 0.1166], ["Te", "3a", 0, 0, 0.6277]], "relaxed_in": "r²SCAN+rVV10", "starting_structure": "a calculated one from the Alexandria database"}, "values": {"electron_phonon_coupling_lambda": 0.27, "lambda_by_the_element_that_moves": {"Cu": 0.06, "Ge": 0.07, "As": 0.07, "Te": 0.08}, "three_lowest_branches_share_of_lambda_percent": 42, "most_strongly_coupled_share_of_the_zone_that_gives_half_of_lambda_percent": 28, "superconducting_temperature_K": 0.0, "superconducting_temperature_at_other_mu_star_K": {"0.10": 0, "0.16": 0}, "superconducting_temperature_anisotropic_K": 0.0, "sommerfeld_coefficient_with_phonon_enhancement_mJ_per_K2_per_mol_of_formula_units": 2.8, "states_of_both_spins_at_fermi_level_per_eV_per_atom": 0.24, "plasma_energy_eV": 2.6, "root_mean_square_fermi_speed_1e6_m_per_s": 0.51, "coupling_weighted_logarithmic_mean_phonon_energy_meV": 11, "coupling_weighted_root_mean_square_phonon_energy_meV": 16, "lambda_times_mean_square_phonon_energy_meV2": 72, "phonon_energy_below_which_half_of_lambda_lies_meV": 10, "highest_phonon_energy_meV": 30}, "ground_state": {"method": "r²SCAN+rVV10", "program": "dft", "energy_above_hull_meV_per_atom": 50, "magnetic_order": "none"}, "notes_on_the_results": {"notes": ["The values aren't for the structure given, but for the one to which it relaxes again in r²SCAN without dispersion forces, where its volume is 1.4% larger.", "The density of states is averaged over much less than 0.1 eV, and a mean over that range differs from it.", "With an eighth of the points on the mesh for the Fermi surface, λ comes out 1% higher. The full mesh's density of states is within 3% of the converged one. The phonons' own mesh wasn't refined. At q = (0, 0, 1.5) and q = (0.5, 0, 0.5) in the reciprocal axes of the cell that is given, where a distortion would double the primitive cell, the phonons are merely interpolated, so an instability there could be missed."]}, "run_times": {"this_property": ["r²SCAN single point (4 atoms, 108 k-points): 4 s on 4 vCPUs (Intel Xeon 6975P-C).", "r²SCAN relaxation, 2 runs (4 atoms): 11 s (500 k-points, 6 steps) and 34 s (2,048 k-points, 5 steps) on 4 vCPUs (Intel Xeon).", "r²SCAN DFPT electron–phonon coupling with its ground state, Boltzmann resistivity and Eliashberg equations (4 atoms, 432 k-points, 16-point q-mesh, 8,192-point fine k- and q-mesh): 15 min on 16 vCPUs (Intel Xeon).", "Together these used 4.1 vCPU-hours."]}}